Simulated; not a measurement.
{"reaction": "BCl3(py) → BCl3 + pyridine", "what": "Loss of py from trichloro(pyridine)boron as a neutral molecule, in the gas", "ligands": {"py": "pyridine"}, "about": "Each species is calculated as one uncharged molecule in vacuum, in its lowest form found, whatever its form in a real solid, liquid or vapour. Molecules are chosen to fill series, and some have never been made.", "series": ["Loss of py from MCl3(py) as a neutral molecule, in the gas", "Loss of L from BCl3L as a neutral molecule, in the gas", "Loss of py from B(py)Z3 as a neutral molecule, in the gas"], "method": {"program": "The DFT code, in Gaussian basis sets, with all electrons and scalar relativity (X2C).", "structures": "Shapes, conformers and spins were searched with the learned potential OrbMol-v2. The lowest few of each spin were then relaxed in PBE0-D3(BJ), which also gave the harmonic vibrations. That used x2c-TZVPPall on C and H, and the energies' basis on other atoms.", "energies": "Single points on those structures, each with a search for lower electronic states, in x2c-TZVPPall (quadruple zeta from K on) with added diffuse functions, and with no counterpoise correction. Open shells are unrestricted, and so is a singlet where that lowers it. Each species has the spin that is lowest in ωB97M-V, which is the main method. ωB97M(2) is a double hybrid.", "CCSD(T)": "On restricted Hartree–Fock orbitals, in x2c-TZVPPall, plus MP2's change on going to x2c-QZVPPall with added diffuse functions. Hf to Hg instead have cc-pwCVTZ-PP and cc-pwCVQZ-PP, with core potentials. The valence is correlated, with any shells just under it, and the rest is frozen. It isn't extrapolated to a complete basis.", "thermal_terms": "An ideal gas at 1 bar, of rigid rotors with PBE0-D3(BJ)'s unscaled harmonic vibrations. The entropy of modes under about 100 cm⁻¹ is damped by Grimme's formula. Only one conformer counts, so entropies and free energies of floppy molecules are rough. All the methods share these terms, and the spin–orbit shift.", "charges_and_bond_orders": "Intrinsic charges and spin populations come from the DFT code's own form of intrinsic atomic orbitals, and bond orders are Wiberg–Mayer indices in similar orbitals.", "spin_orbit_coupling": "Only degenerate radicals' first-order lowering is counted, from their PBE0 orbitals, or for a free atom from the DFT code's built-in PBE atom."}, "check_against_measurements": "On 25 measured binding enthalpies of neutral ligands (mostly CO on transition metals, and amines and ethers on group 13), ωB97M-V is off by a mean of 13 kJ/mol (12%), and misses the marks that were set beforehand. Its changes between like molecules are 52% off, and 23 of the 27 clear ones have the right sign. The other methods' mean errors are PBE0-D3(BJ) 14% (a miss), r²SCAN-D4 17% (a miss), ωB97M(2) 27% (a miss), CCSD(T) 9.9% on 18. CCSD(T)'s leaves out 2 cases with a free Cu atom or opposed spins, withheld by a rule made after this check showed that such values can be far off.", "check_of_the_search": "Of 139 random reactions that were searched again, with 2.5 times the effort and other random starts, 0 of 263 species and 2 of 32 saddles came out over 4 kJ/mol lower. The largest fall in a barrier was 41 kJ/mol (13%). The reaction enthalpies moved by a mean of 0.1 kJ/mol (0.04%). That leaves out 1 whose repeat hadn't ended.", "products_less_reactants": {"enthalpy_at_298_K_kJ_per_mol": {"ωB97M-V": 111.8, "PBE0-D3(BJ)": 115.4, "r²SCAN-D4": 108.7, "ωB97M(2)": 114.4, "CCSD(T)": 113.3}, "agreement": "The 5 values agree on its sign. They span 7 kJ/mol, or 6% of ωB97M-V's.", "its_parts_kJ_per_mol": {"ωB97M-V electronic energy": 120.2, "spin–orbit shift": 0.0, "PBE0-D3(BJ) zero-point energy": -8.8, "heating to 298 K": 0.5}, "PBE0-D3(BJ)_entropy_at_298_K_J_per_mol_K": 172, "ωB97M-V_Gibbs_energy_at_1_bar_kJ_per_mol": {"298 K": 61, "500 K": 25, "700 K": -11}, "D3(BJ)_dispersion's_part_of_PBE0's_value_kJ_per_mol": 17.7}, "the_broken_bond_in_PBE0-D3(BJ)": {"ligand": "py", "distances_Å": {"B–N": 1.615}, "bond_order": 0.72, "relaxed_force_constant_N_per_m": 212, "ligand's_intrinsic_charge_e": 0.49, "ligand's_Bader_charge_e": 0.08, "electronic_energy_to_part_the_unrelaxed_fragments_kJ_per_mol": 248, "their_relaxation_afterwards_kJ_per_mol": {"the rest": -120, "the ligand": -4}}, "ceilings_on_the_rate": {"method": "A rough ceiling, as no path was searched: the equilibrium constant, times the rate at which the two products would rejoin if every collision of hard spheres 5 Å across did so, and at most kT/h. A barrier to rejoining, a change of spin or the need to line up makes the real rate lower, perhaps by powers of ten. It's the forward rate alone, in the high-pressure limit, so a small molecule at a reactor's pressure can be far slower, and a surface far faster. The rates aren't checked against measurements, and an error of 10 kJ/mol changes one 8-fold at 300 °C. The methods share their entropies, whose error can be tenfold too, and isn't in the spread.", "200 °C": {"log10_of_the_rate_per_s": {"ωB97M-V": 6.5, "PBE0-D3(BJ)": 6.1, "r²SCAN-D4": 6.9, "ωB97M(2)": 6.2, "CCSD(T)": 6.3}, "spread_across_methods_in_powers_of_ten": 0.7, "in_ωB97M-V": {"set_by": "the products' parting", "ΔH_kJ_per_mol": 110, "log10_of_the_prefactor_of_exp(−ΔH/RT)_per_s": 18.6}}, "300 °C": {"log10_of_the_rate_per_s": {"ωB97M-V": 8.6, "PBE0-D3(BJ)": 8.3, "r²SCAN-D4": 8.9, "ωB97M(2)": 8.4, "CCSD(T)": 8.5}, "spread_across_methods_in_powers_of_ten": 0.6, "in_ωB97M-V": {"set_by": "the products' parting", "ΔH_kJ_per_mol": 108, "log10_of_the_prefactor_of_exp(−ΔH/RT)_per_s": 18.5}}, "400 °C": {"log10_of_the_rate_per_s": {"ωB97M-V": 10.1, "PBE0-D3(BJ)": 9.8, "r²SCAN-D4": 10.4, "ωB97M(2)": 9.9, "CCSD(T)": 10.0}, "spread_across_methods_in_powers_of_ten": 0.5, "in_ωB97M-V": {"set_by": "the products' parting", "ΔH_kJ_per_mol": 107, "log10_of_the_prefactor_of_exp(−ΔH/RT)_per_s": 18.4}}}, "species": [{"species": "BCl3(py)", "name": "trichloro(pyridine)boron", "formula": "C5H5BCl3N", "spin": "singlet", "starts_relaxed": {"by the learned potential": 32, "by DFT, until clearly higher": 2}, "in_PBE0-D3(BJ)": {"bonds_to_the_centre": [{"ligand": "Cl", "count": 3, "distances_Å": {"B–Cl": 1.827}, "bond_order": 0.98, "relaxed_force_constant_N_per_m": 239, "ligand's_intrinsic_charge_e": -0.19}, {"ligand": "py", "count": 1, "distances_Å": {"B–N": 1.615}, "bond_order": 0.72, "relaxed_force_constant_N_per_m": 212, "ligand's_intrinsic_charge_e": 0.49}], "angles_degrees": {"Cl–B–Cl": [112], "Cl–B–N": [106, 110]}, "centre's_charge_e": {"intrinsic": 0.13, "Bader": 2.05}, "dipole_moment_D": 8.55, "highest_filled_level_eV": -7.74, "orbital_gap_eV": 5.09, "zero_point_energy_kJ_per_mol": 263.3, "entropy_at_298_K_J_per_mol_K": 399, "strongest_harmonic_infrared_bands_[cm⁻¹,km/mol]": [[617, 44], [760, 379], [818, 197], [1122, 86], [1504, 52]], "atoms_Å": "B 0.000 0.000 0.000; Cl 1.046 -1.481 0.228; Cl -1.738 -0.313 0.503; Cl 0.709 1.468 0.846; C -0.797 1.454 -1.901; C -0.911 1.868 -3.208; C -0.246 1.159 -4.198; C 0.510 0.059 -3.841; C 0.582 -0.303 -2.511; N -0.060 0.386 -1.567; H -1.286 1.959 -1.081; H -1.514 2.734 -3.438; H -0.320 1.464 -5.235; H 1.045 -0.524 -4.577; H 1.154 -1.151 -2.159"}}, {"species": "BCl3", "name": "boron trichloride", "formula": "BCl3", "spin": "singlet", "starts_relaxed": {"by the learned potential": 16, "by DFT, until clearly higher": 3}, "in_PBE0-D3(BJ)": {"bonds_to_the_centre": [{"ligand": "Cl", "count": 3, "distances_Å": {"B–Cl": 1.737}, "bond_order": 1.21, "relaxed_force_constant_N_per_m": 364, "ligand's_intrinsic_charge_e": -0.05}], "angles_degrees": {"Cl–B–Cl": [120]}, "centre's_charge_e": {"intrinsic": 0.14, "Bader": 2.07}, "dipole_moment_D": 0.0, "highest_filled_level_eV": -9.11, "orbital_gap_eV": 7.33, "zero_point_energy_kJ_per_mol": 20.2, "entropy_at_298_K_J_per_mol_K": 290, "strongest_harmonic_infrared_bands_[cm⁻¹,km/mol]": [[252, 1], [456, 4], [973, 698]], "atoms_Å": "B 0.000 0.000 0.000; Cl 0.455 -1.062 -1.298; Cl -0.005 1.720 -0.246; Cl -0.449 -0.658 1.544"}}, {"species": "pyridine", "name": "pyridine", "formula": "C5H5N", "smiles": "c1ccncc1", "spin": "singlet"}], "run_times": ["search over shapes, conformers and spins, with the learned potential OrbMol-v2, 3 runs (4 to 15 atoms): 12 to 52 s each on 4 vCPUs (AMD EPYC).", "PBE0-D3(BJ) relaxations and vibrations, in the DFT code (15 atoms): 152 s on 8 vCPUs (AMD EPYC).", "single points in four functionals, with PBE0's charges and bond orders, in the DFT code (15 atoms): 87 s on 8 vCPUs (AMD EPYC).", "PBE0-D3(BJ) relaxations and vibrations, in the DFT code, 2 runs (4 to 11 atoms): 23 to 41 s each on 4 vCPUs (AMD EPYC).", "single points in four functionals, with PBE0's charges and bond orders, in the DFT code, 2 runs (4 to 11 atoms): 14 to 44 s each on 4 vCPUs (AMD EPYC).", "CCSD(T) in a triple-zeta basis, and MP2 in a quadruple-zeta one, in the DFT code, 2 runs (11 to 15 atoms): 17 to 404 s each on 16 vCPUs (AMD EPYC).", "CCSD(T) in a triple-zeta basis, and MP2 in a quadruple-zeta one, in the DFT code (4 atoms): 7 s on 8 vCPUs (AMD EPYC).", "PBE0-D3(BJ) single points of the two unrelaxed fragments, in the DFT code (4 atoms): 5 s on 4 vCPUs (AMD EPYC)."]}